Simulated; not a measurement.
{"formula": "Lu2O3", "space_group": "Ia-3", "property": "relaxed structure and ground state", "method": {"name": "r²SCAN", "program": "VASP 6.6.1", "in_general": "The crystal is relaxed with density functional theory in VASP, a plane-wave PAW code, using r²SCAN, a meta-GGA functional, with spin. DFT starts from a learned potential's guess (PET-MAD or PET-OMat) where that lies near the starting structure, and from the starting structure too where the guess goes far. A few collinear magnetic orders are tried wherever a moment survives, and the relaxation keeps the starting symmetry unless such an order lowers it. All this is at 0 K, for perfectly ordered crystals, without zero-point energy, spin–orbit coupling, a Hubbard U or long-range dispersion forces. VASP gives the energies, forces and stresses, and our own optimiser moves the atoms and the cell, with the stress corrected for the finite cutoff."}, "structure": {"cell": {"a": 10.39}, "sites": [["Lu", "8a", 0, 0, 0], ["Lu", "24d", 0.2832, 0, 0.25], ["O", "48e", 0.0974, 0.1416, 0.63]], "relaxed_in": "r²SCAN", "starting_structure": "a published one from the Crystallography Open Database, whose coordinates are uncertain", "before_relaxation": {"space_group": "Ia-3", "cell": {"a": 10.396}, "sites": [["Lu", "8a", 0, 0, 0], ["Lu", "24d", 0.28, 0, 0.25], ["O", "48e", 0.105, 0.135, 0.63]]}}, "values": {"volume_Å3_per_atom": 14.02, "density_g_per_cm3": 9.43, "formation_energy_eV_per_atom": -3.836, "cohesive_energy_eV_per_atom": 7.24, "band_gap_eV": 4.08, "least_direct_gap_eV": 4.08, "magnetic_order": "none"}, "measured": ["Measured at an unlisted temperature: a = 10.396 Å (Bommer, Zeitschrift für anorganische und allgemeine Chemie 241, 273, 1939; COD 1537844). Cells that old were often given in kX units, and so may be 0.2% too short. The relaxed volume is 0.2% smaller. Only the cell is compared, since that entry's coordinates are uncertain."], "notes_on_the_results": {"notes": ["Relaxed Lu₂O₃: space group Ia-3, 40 atoms in the primitive cell, 14.02 Å³ per atom, 9.43 g/cm³", "Neighbours: Lu1 has 6 O at 2.24 Å [LuO₆ octahedron, angles 80 to 100°]. Lu2 has 6 O (2 at 2.20, 2 at 2.22 and 2 at 2.29 Å). O has 4 Lu at 2.20 to 2.29 Å. The shortest Lu–Lu distance is 3.44 Å.", "Formation energy: −3.836 eV per atom, from hcp Lu (space group P6_3/mmc, ferromagnetic in r²SCAN, unlike the real metal; the moments lower it by about 25 meV per atom) and O₂ molecules.", "Magnetism: no moments survive from a start with parallel spins.", "Band gap (r²SCAN): 4.08 eV, direct, at Γ."]}, "run_times": {"this_calculation": ["The learned potential PET-MAD, first guess at the structure, which DFT may not use (40 atoms): 10 s on 4 vCPUs (Intel Xeon).", "VASP, r²SCAN single point (40 atoms, 2×2×2 k-mesh, spin-polarised, light settings): 27 min on 4 vCPUs (AMD EPYC).", "VASP, r²SCAN single point (40 atoms, 32 k-points): 16 min on 16 vCPUs (AMD EPYC).", "The learned potential PET-OMat, finite-difference Hessian to precondition DFT's relaxation, 2 runs (40 atoms): 9 to 11 s each on 4 vCPUs (Intel Xeon).", "VASP, r²SCAN relaxation, 2 runs (40 atoms): 1.9 h (2×2×2 k-mesh, 13 steps) and 5.3 h (32 k-points, 23 steps) on 16 vCPUs (AMD EPYC).", "VASP, r²SCAN single point with band energies (40 atoms, 3×3×3 k-mesh, bands at 27 k-points): 32 min on 16 vCPUs (AMD EPYC).", "Together these used 128 vCPU-hours."]}}